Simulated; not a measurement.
{"formula": "SrCo3Si7", "space_group": "R-3c", "property": "optical response and colour of a metal", "method": {"name": "r²SCAN", "program": "dft", "known_error": "In our tests on 21 metals, its reflectance near 633 nm missed the measured one by 4 percentage points in the median, but by 19 to 28 in copper, TiN and AuAl₂, and in an earlier test by 38 in VN."}, "notes": ["The spectrum is that of independent particles, without local fields or spin–orbit coupling. The free electrons' damping isn't calculated, but taken as 0.1 eV. The transitions between bands are smeared by 0.1 eV, and their lifetimes, which would smooth peaks and dips, are left out.", "A reflectance is a flat surface's at normal incidence, and the colour is that of its mirror reflection in daylight. They and ε are means over polarisations. The film is free-standing and has that mean ε, and the sunlight is AM1.5G. The sphere is far smaller than the wavelength, and a value for a range is a mean over photon energy.", "The lowest plasmon is taken as the first energy at which ε₁ rises through zero with an ε₂ under 2, or under 5 if that zero is sharp. The strongest peak of energy loss can lie far higher. Over 8 eV ε₁ often grazes zero, so the plasmon can be many eV wide, and another zero could have counted. Its energy hasn't been tested against measurement.", "The remaining notes are on the crystal's structure and ground state.", "r²SCAN puts the magnetic metals Cr, Fe and Co too low in energy beside many of their compounds, so one that has been made can seem unstable, most of all where that element is among its competing phases."], "values": {"unscreened_plasma_energy_of_free_electrons_eV": 2.52, "least_unscreened_plasma_energy_over_polarisations_eV": 2.05, "polarisation_of_plasmon_and_onset": "across c", "lowest_plasmon_eV": 17.82, "interband_onset_eV": null, "reflectance_percent": {"450 nm": 50, "550 nm": 50, "633 nm": 50, "650 nm": 50}, "permittivity_at_633_nm": {"ε1": 15, "ε2": 21}, "interband_ε2": {"0.5 eV": 18, "0.75 eV": 17, "1 eV": 15, "1.25 eV": 23, "1.5 eV": 22, "2 eV": 21, "3 eV": 22, "5 eV": 16}, "colour_CIELAB": {"L*": 76, "a*": 0, "b*": 0, "C*": 0}, "sunlight_absorbed_by_an_opaque_piece_percent": 50, "daylight_through_a_10_nm_film_percent": 19, "width_of_hyperbolic_range_eV": 0.0, "absorption_of_a_small_sphere_in_water_um2_per_um3": {"400 to 700 nm": 8.3, "700 to 1350 nm": 3.1}, "mean_interband_ε2_from_800_to_2500_nm": 19}, "structure": {"cell": {"a": 7.378, "c": 19.224}, "sites": [["Sr", "6b", 0, 0, 0], ["Co", "18e", 0.3173, 0, 0.25], ["Si", "6a", 0, 0, 0.25], ["Si", "36f", 0.0112, 0.2065, 0.1377]], "relaxed_in": "r²SCAN", "starting_structure": "a guess, made by putting other elements into a known structure and scaling its cell"}, "ground_state": {"method": "r²SCAN", "program": "dft", "energy_above_hull_meV_per_atom": 175, "magnetic_order": "none"}, "notes_on_the_results": {"notes": ["The free electrons' plasma energy is 2.52 eV (2.7 across c and 2.1 along c). The plasmon is given for light polarised across c, where the crystal conducts best. That polarisation's ε₁ first rises through zero at 0.44 eV, but with an ε₂ of 30 that is too damped to count as a plasmon. The lowest zero that is sharp, or has little loss, is the plasmon at 17.82 eV.", "Up to 8 eV, the mean ε₂ of the transitions between bands has a local peak of 24 at 1.4 eV. For light polarised across c, the ε₂ of the transitions between bands is already over 1 at 0.3 eV, the lowest energy that is looked at, so no onset is given. A clear window, in which it stays under 1 just above the plasmon, is looked for only where the plasmon lies under 5 eV.", "The absorption of a small sphere of it in water has no strong, clear peak between 0.5 and 5 eV, but rises to 32 μm² per μm³ by 5 eV. The sphere's plasmon needs ε₁ near −3.5 and a small ε₂.", "From 4.29 eV to 4.44 eV, ε₁ is negative for one polarisation and positive for another. But to count as hyperbolic it has to be larger in size than ε₂ in both, and no such range is 0.05 eV wide. Within that stretch it comes nearest at 4.35 eV, where ε is −0.69 + 21i across c and 0.53 + 17i along c."]}, "run_times": {"this_property": ["r²SCAN single point with independent-particle optics (22 atoms, 6×6×6 k-mesh, 224 bands, k·p interpolation between the k-points): 69 s on 16 vCPUs (AMD EPYC)."]}}